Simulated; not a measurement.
{"formula": "Cu3Zn7", "space_group": "C2/m", "property": "relaxed structure and formation energy", "method": {"name": "r²SCAN", "program": "dft", "known_error": "On alloys and other crystals with few anions or none in our tests, it missed measured formation enthalpies by 0.05 eV per atom and volumes by 1.5% on average. Its competing phases and elements may have used any of our builds. Put on one zero, their energies agreed within 0.13 meV per atom in nine of ten, but about one magnetic run in fifty ended in another state."}, "notes": ["A learned potential took the relaxation's first steps, and DFT finished it. No distortion of lower symmetry was looked for, except any that an order of spins or orbitals brings, so the crystal may be unstable against one.", "The hull is built from a list of measured and predicted phases of these elements, in the same method. Most of those were relaxed by a learned potential and then loosely by DFT, which in a few left the potential's cell as it was.", "In our tests the cohesive energies of 22 transition metals missed by 0.4 eV per atom on average, and a compound carries its elements' errors in proportion.", "The states at the Fermi level are averaged over about 0.1 eV.", "A label such as Cu1 counts that element's sites, in the structure's order.", "The formation energy is relative to fcc Cu and hcp Zn.", "Our list of phases has no other structure of this formula, so none was compared."], "structure": {"cell": {"a": 13.466, "b": 3.757, "c": 5.248, "beta": 102.57}, "sites": [["Cu", "2a", 0, 0, 0], ["Cu", "4i", 0.199, 0, 0.6018], ["Zn", "2c", 0, 0, 0.5], ["Zn", "4i", 0.201, 0, 0.1083], ["Zn", "4i", 0.3968, 0, 0.695], ["Zn", "4i", 0.4, 0, 0.197]], "relaxed_in": "r²SCAN", "before_relaxation": {"source": "a calculated one from the Alexandria database", "space_group": "C2/m", "cell": {"a": 13.508, "b": 3.796, "c": 5.416, "beta": 100.16}, "sites": [["Cu", "2a", 0, 0, 0], ["Cu", "4i", 0.1992, 0, 0.6024], ["Zn", "2c", 0, 0, 0.5], ["Zn", "4i", 0.2009, 0, 0.1085], ["Zn", "4i", 0.3968, 0, 0.6938], ["Zn", "4i", 0.4007, 0, 0.197]]}}, "values": {"formation_energy_eV_per_atom": -0.063, "energy_above_hull_meV_per_atom": 43, "cohesive_energy_eV_per_atom": 2.26, "band_gap_eV": 0.0, "states_at_fermi_level_per_eV_per_atom": 0.21, "unenhanced_sommerfeld_coefficient_mJ_per_K2_per_mol_of_atoms": 0.49, "density_g_per_cm3": 8.31, "volume_Å3_per_atom": 12.96, "magnetic_order": "none", "dimensions_of_bonding": 3, "is_polar": false, "nearest_neighbours_Å": {"Cu–Zn": 2.6, "Zn–Zn": 2.62}, "neighbours": {"Cu1": "12 Zn at 2.62 to 2.66 Å [cuboctahedron]", "Cu2": "10 Zn (6 at 2.60, 1 at 2.62 and 3 at 2.65 Å) and 2 Cu at 2.68 Å [cuboctahedron]", "Zn1": "4 Cu at 2.62 Å and 8 Zn (4 at 2.63 and 4 at 2.67 Å) [cuboctahedron]", "Zn2": "5 Cu (3 at 2.60, 1 at 2.64 and 1 at 2.65 Å) and 7 Zn at 2.62 to 2.69 Å [cuboctahedron]", "Zn3": "5 Cu (3 at 2.60 and 2 at 2.66 Å) and 7 Zn (1 at 2.62, 3 at 2.63 and 3 at 2.67 Å) [cuboctahedron]", "Zn4": "8 Zn at 2.62 to 2.67 Å and 4 Cu at 2.65 Å [cuboctahedron]"}, "lowest_mixture_of_other_formulas": [{"formula": "Cu17Zn35", "space_group": "P1", "share_of_atoms": 0.867, "formation_energy_eV_per_atom": -0.115, "structure_is_from": "the Materials Project"}, {"formula": "CuZn7", "space_group": "P-6m2", "share_of_atoms": 0.133, "formation_energy_eV_per_atom": -0.048, "structure_is_from": "Alexandria"}], "energy_above_that_mixture_meV_per_atom": 43}, "notes_on_the_results": {"notes": ["The relaxed crystal is itself among the listed phases, one from Alexandria.", "No lower state came from starting with parallel spins."]}, "run_times": {"relaxation_and_ground_state": ["The learned potential PET-MAD, first guess at the structure, which DFT may not use (10 atoms): 12 s on 4 vCPUs (AMD EPYC).", "r²SCAN single point, 2 runs (10 atoms): 9 s (80 k-points, spin-polarised) and 12 s (240 k-points, light settings) on 4 vCPUs (AMD EPYC).", "r²SCAN single point, 3 runs (10 atoms): from 8 s (240 k-points, spin-polarised, light settings) to 13 s (800 k-points) on 16 vCPUs (AMD EPYC), summing to 29 s.", "r²SCAN relaxation, 2 runs (10 atoms): 18 s (315 k-points, 9 steps) and 23 s (800 k-points, 6 steps) on 16 vCPUs (AMD EPYC).", "r²SCAN single point with band energies (10 atoms, 360 k-points, bands at 432 k-points): 14 s on 16 vCPUs (AMD EPYC).", "Together these used 25 vCPU-minutes."]}}